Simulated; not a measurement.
{"formula": "MoN", "space_group": "P6_3/mmc", "property": "electron–phonon coupling and superconductivity", "method": {"name": "An attempt at harmonic phonons and their coupling to the electrons by linear response in r²SCAN, without spin–orbit coupling", "program": "dft", "known_error": "In our tests, several metals that have been made had an imaginary phonon in PBEsol, and of the 48 that didn't, three had one in r²SCAN."}, "notes": ["The remaining notes are on the crystal's structure and ground state.", "A measured crystal that otherwise matches it is reported with a distortion to a lower symmetry, which the calculated one lacks."], "caution": "The crystal's structure or ground state is in some doubt; see the notes after the results.", "structure": {"cell": {"a": 2.847, "c": 5.673}, "sites": [["Mo", "2a", 0, 0, 0], ["N", "2c", "1/3", "2/3", 0.25]], "relaxed_in": "r²SCAN", "starting_structure": "a calculated one from the Materials Project"}, "values": {"electron_phonon_coupling_lambda": null, "superconducting_temperature_K": null}, "measured": ["The measured superconducting critical temperature is 13.8 K, by magnetic susceptibility, on a powder, for the crystal whose published structure has space group P6_3mc (Wang et al., Scientific Reports, 2015)."], "ground_state": {"method": "r²SCAN", "program": "dft", "energy_above_hull_meV_per_atom": 60, "magnetic_order": "none"}, "notes_on_the_results": {"notes": ["No value is given. In r²SCAN it has an imaginary harmonic phonon, of 28.7i meV at q = (0.5, 0, 0) in the reciprocal axes of the cell that is given. The crystal may distort, or be held by its atoms' own motion, or the functional may be wrong. In that phonon, N has 52% of the atoms' mean square displacement and Mo 48%. That displacement is 53% along c and 47% in the plane of a and b. Of the mean square motion between N and its nearest neighbours (Mo), 5% is along the bonds and the rest across them. The run stops at the first phonon past about 2.5i meV, so any that it hadn't reached may be more strongly imaginary.", "The remaining notes are on the crystal's structure and ground state.", "Another structure of this formula, a measured one (COD 1532798) in space group P6_3mc, lies 27 meV per atom below the crystal."]}, "run_times": {"this_property": ["r²SCAN single point (4 atoms, 256 k-points): 3 s on 4 vCPUs (AMD EPYC).", "r²SCAN relaxation (4 atoms, 1,183 k-points, 5 steps): 6 s on 4 vCPUs (AMD EPYC).", "r²SCAN relaxation (4 atoms, 6,348 k-points, 5 steps): 6 s on 16 vCPUs (AMD EPYC).", "r²SCAN DFPT electron–phonon coupling with its ground state, Boltzmann resistivity and Eliashberg equations, stopped early after an imaginary phonon (4 atoms, 864 k-points, 32-point q-mesh): 4.0 min on 16 vCPUs (AMD EPYC).", "Together these used 67 vCPU-minutes."]}}